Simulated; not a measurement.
{"formula": "RbTbSe2", "space_group": "R-3m", "property": "relaxed structure and ground state", "method": {"name": "AM05", "program": "VASP 6.6.1", "in_general": "The crystal is relaxed with density functional theory in VASP, a plane-wave PAW code, using AM05, a GGA functional, with spin. DFT starts from a learned potential's guess (PET-MAD or PET-OMat) where that lies near the starting structure, and from the starting structure too where the guess goes far. A few collinear magnetic orders are tried wherever a moment survives, and the relaxation keeps the starting symmetry unless such an order lowers it. All this is at 0 K, for perfectly ordered crystals, without zero-point energy, spin–orbit coupling, a Hubbard U or long-range dispersion forces. VASP gives the energies, forces and stresses, and our own optimiser moves the atoms and the cell, with the stress corrected for the finite cutoff.", "caveats": ["Holding 4f in the core can leave false steps in formation energy against La and Lu, which keep it in the valence. We haven't measured them in AM05. A frozen 4f shell overstates the lanthanides' contraction. In our r²SCAN tests against measured cells, insulators' volumes were typically 2% too large with Pr or Nd and 1 to 2% too small with Dy to Tm, against 0.5% too large with Y, La or Lu.", "Our PAW files hold the 4f electrons of Tb in the core, as those of a trivalent ion, so its 4f moments and levels are left out unless a method treats that shell by name."]}, "notes": ["Tb is calculated as trivalent, with its 4f electrons held in the core, so their moment and levels are left out.", "Holding 4f in the core can leave false steps in formation energy against La and Lu, which keep it in the valence. We haven't measured them in AM05. A frozen 4f shell overstates the lanthanides' contraction. In our r²SCAN tests against measured cells, insulators' volumes were typically 2% too large with Pr or Nd and 1 to 2% too small with Dy to Tm, against 0.5% too large with Y, La or Lu."], "structure": {"cell": {"a": 4.205, "c": 23.757}, "sites": [["Rb", "3a", 0, 0, 0], ["Tb", "3b", 0, 0, 0.5], ["Se", "6c", 0, 0, 0.2319]], "relaxed_in": "AM05", "starting_structure": "a measured one from the Crystallography Open Database", "before_relaxation": {"space_group": "R-3m", "cell": {"a": 4.22, "c": 23.631}, "sites": [["Rb", "3a", 0, 0, 0], ["Tb", "3b", 0, 0, 0.5], ["Se", "6c", 0, 0, 0.2327]]}}, "values": {"volume_Å3_per_atom": 30.32, "density_g_per_cm3": 5.51, "formation_energy_eV_per_atom": -1.71, "band_gap_eV": 1.85, "least_direct_gap_eV": 2.57, "magnetic_order_without_4f_moments": "none"}, "measured": ["Measured at 153 K: a = 4.220 Å and c = 23.631 Å (Deng et al., Inorganic Chemistry, 2002; COD 4318775). The relaxed volume is 0.2% smaller. In the measured cell, the relaxed fractional coordinates put every atom within 0.02 Å of its measured place."], "notes_on_the_results": {"notes": ["Relaxed RbTbSe₂: space group R-3m, 4 atoms in the primitive cell, 30.32 Å³ per atom, 5.51 g/cm³", "Neighbours: Rb has 6 Se at 3.42 Å [RbSe₆ octahedron, angles 76 to 104°]. Tb has 6 Se at 2.88 Å [TbSe₆ octahedron, angles 86 to 94°]. Se has 3 Tb at 2.88 Å and 3 Rb at 3.42 Å.", "Formation energy: −1.710 eV per atom, from bcc Rb (space group Im-3m), hcp Tb (space group P6_3/mmc) and trigonal Se (space group P3_121).", "Magnetism: no moments survive from a start with parallel spins. Tb's 4f moment is left out, since its 4f electrons are held in the core.", "Band gap (AM05): 1.85 eV, indirect, from Γ to the zone-boundary point k = (0, 0.5, 1). The least direct gap is 2.57 eV, at the zone-boundary point k = (0, 0.5, 1). Here k is in the reciprocal axes of the conventional cell."]}, "run_times": {"this_calculation": ["VASP, AM05 single point, 2 runs (4 atoms): 14 s (49 k-points, spin-polarised, light settings) and 22 s (196 k-points) on 16 vCPUs (Intel Xeon).", "The learned potential PET-OMat, finite-difference Hessian to precondition DFT's relaxation (4 atoms): 11 s on 4 vCPUs (Intel Xeon).", "VASP, AM05 relaxation (4 atoms, 49 k-points, 3 steps): 34 s on 16 vCPUs (Intel Xeon).", "VASP, AM05 single point with band energies (4 atoms, 100 k-points, bands at 88 k-points): 30 s on 16 vCPUs (Intel Xeon).", "Together these used 27 vCPU-minutes."]}}